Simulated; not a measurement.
{"formula": "Tl2SnCl2F4", "space_group": "C2/m", "property": "relaxed structure and formation energy", "method": {"name": "r²SCAN+rVV10", "program": "our DFT code"}, "notes": ["The values with spin–orbit coupling rest on a further run, with no atom moved. All the others leave it out. In our tests on six compounds, our DFT code and VASP differed by 0.01 eV per atom on average in the coupling's effect on the formation energy.", "The hull is built from a list of measured and predicted phases of these elements, in the same method. Most of those were relaxed by a learned potential and then loosely by DFT, which in a few left the potential's cell as it was.", "Without spin–orbit coupling, which lowers free atoms of Tl, Pb, Bi and Po, the cohesive energy is too high.", "Our list of phases has no other structure of this formula, so none was compared.", "Without spin–orbit coupling, the gap in r²SCAN+rVV10 of a halide of Tl or Pb is typically about 10% too narrow."], "values": {"formation_energy_eV_per_atom": -2.07, "energy_above_hull_meV_per_atom": 29, "cohesive_energy_eV_per_atom": 3.66, "band_gap_eV": 3.72, "gap_is_direct": false, "least_direct_gap_eV": 4.03, "density_g_per_cm3": 6.12, "volume_Å3_per_atom": 20.33, "magnetic_order": "none", "formation_energy_with_spin_orbit_eV_per_atom": -2.024, "band_gap_with_spin_orbit_eV": 3.66, "least_direct_gap_with_spin_orbit_eV": 3.97, "dimensions_of_bonding": 3, "is_polar": false, "nearest_neighbours_Å": {"Sn–F": 1.98, "Sn–Cl": 2.43, "Tl–F": 2.87}, "neighbours": {"Tl": "4 F (2 at 2.87 and 2 at 2.89 Å) and 4 Cl (2 at 3.22, 1 at 3.24 and 1 at 3.27 Å)", "Sn": "4 F at 1.98 Å and 2 Cl at 2.43 Å [SnF₄Cl₂ octahedron, angles 87 to 93°]", "Cl": "1 Sn at 2.43 Å and 4 Tl (2 at 3.22, 1 at 3.24 and 1 at 3.27 Å)", "F": "1 Sn at 1.98 Å and 2 Tl at 2.87 and 2.89 Å"}, "shortest_distances_of_other_pairs_Å": {"Tl–Tl": 3.53, "Tl–Sn": 3.93}, "lowest_mixture_of_other_formulas": [{"formula": "Tl2SnF6", "space_group": "P-3m1", "share_of_atoms": 0.667, "formation_energy_eV_per_atom": -2.493, "structure_is_from": "the Materials Project"}, {"formula": "Tl2SnCl6", "space_group": "Fm-3m", "share_of_atoms": 0.333, "formation_energy_eV_per_atom": -1.31, "structure_is_from": "the Materials Project"}], "energy_above_that_mixture_meV_per_atom": 29}, "structure": {"cell": {"a": 11.505, "b": 6.226, "c": 5.121, "beta": 94.12}, "sites": [["Tl", "4i", 0.3613, 0, 0.3286], ["Sn", "2a", 0, 0, 0], ["Cl", "4i", 0.1866, 0, 0.8038], ["F", "8j", 0.0592, 0.2308, 0.2398]], "relaxed_in": "r²SCAN+rVV10", "before_relaxation": {"source": "a calculated one from the Alexandria database", "space_group": "C2/m", "cell": {"a": 12.349, "b": 6.217, "c": 5.433, "beta": 93.3}, "sites": [["Tl", "4i", 0.3622, 0, 0.3555], ["Sn", "2a", 0, 0, 0], ["Cl", "4i", 0.1834, 0, 0.8463], ["F", "8j", 0.0448, 0.2351, 0.2406]]}}, "notes_on_the_results": {"notes": ["DFT reaches this structure both by itself and after a learned potential has taken the relaxation's first steps. No distortion of lower symmetry was looked for, except any that an order of spins or orbitals brings, so the crystal may be unstable against one.", "Through its 4 Cl and 4 F, Tl shares a face with 1 Tl, edges with 4 Tl and 2 Sn, and corners with 4 Tl and 4 Sn. Through its 2 Cl and 4 F, Sn shares edges with 4 Tl, and corners with 8 Tl.", "The crystal's strongest bonds, judged by their lengths, formed layers before its relaxation, and now form a three-dimensional network. A bond that joins them, Tl–Cl, has shortened from 3.56 to 3.27 Å.", "The formation energy is relative to hcp Tl, grey Sn, Cl₂ molecules and F₂ molecules.", "No moments survive from a start with parallel spins.", "The band gap is indirect, from a point near k = (0.06, 0.52, −0.48) to the zone-boundary point k = (0, 0, 0.5). The least direct gap lies at the zone-boundary point k = (0, 0, 0.5). Here k is in the reciprocal axes of the conventional cell."], "on_the_method": {"known_error": "On compounds with a large volume per atom in our tests, it missed measured formation enthalpies by 0.06 eV per atom and volumes by 1.7% on average. Its competing phases and elements may have used any of our builds. Put on one zero, their energies agreed within 0.13 meV per atom in nine of ten, but about one magnetic run in fifty ended in another state."}}, "run_times": {"relaxation_and_ground_state": ["The learned potential PET-MAD, first guess at the structure, which DFT may not use (9 atoms): 7 s on 4 vCPUs (AMD EPYC).", "Our DFT code, r²SCAN+rVV10 single point, 3 runs (9 atoms): from 4 s (32 k-points) to 14 s (48 k-points, spin-polarised) on 4 vCPUs (Intel Xeon), summing to 28 s.", "Our DFT code, r²SCAN+rVV10 relaxation, 3 runs (9 atoms): from 6 s (32 k-points, 2 steps) to 17 s (48 k-points, 8 steps) on 4 vCPUs (Intel Xeon), summing to 37 s.", "Our DFT code, r²SCAN+rVV10 relaxation (9 atoms, 243 k-points, 2 steps): 5 s on 16 vCPUs (AMD EPYC).", "Our DFT code, r²SCAN+rVV10 single point with band energies (9 atoms, 48 k-points, bands at 108 k-points): 7 s on 16 vCPUs (Intel Xeon).", "Our DFT code, r²SCAN+rVV10 single point with band energies, 2 runs (9 atoms, 48 k-points): 5 s (bands at 15 k-points) and 14 s (bands at 59 k-points) on 4 vCPUs (Intel Xeon).", "Our DFT code, r²SCAN+rVV10+SOC single point with band energies (9 atoms, 32 k-points, bands at 12 k-points): 5 s on 16 vCPUs (Intel Xeon).", "Together these used 11 vCPU-minutes."]}}